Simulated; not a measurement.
{"what": "The passage of one Pd atom through monolayer 1T-HfSe₂ with two Se vacancies, one in each face and as close as they can be.", "series": ["Metals through monolayer 1T-HfSe₂ with two Se vacancies, one in each face and as close as they can be (the metal changes)", "Pd through openings in monolayer 1T-HfSe₂ (the opening changes)", "Pd through sheets with two chalcogen vacancies, one in each face and as close as they can be (the sheet changes)"], "method": "Plane-wave PAW DFT in our DFT code, with a smooth cutoff about 450 eV, Gaussian smearing of 0.01 eV, a dipole correction and a search for lower electronic states at each minimum and top. Structures, and every value that names no other method, are from r²SCAN+rVV10 on Γ alone, at its own lattice constant. The values of HSE06+rVV10, rev-vdW-DF2, RPBE are single points at those structures, and not their own minima or saddles. HSE06's rVV10 has our DFT code's own fitted damping. RPBE has no dispersion. Each value under energies includes the change that r²SCAN+rVV10 gave on a Γ-centred 3×3 k-mesh. The periodic cell is neutral, with one guest, and the sheet free-standing, with no substrate, metal film or field. Energies are static, with no zero-point or thermal terms, and with collinear spin and no spin–orbit coupling.", "search": "The learned potential PET-MAD-S 1.6 proposed the structures: it dropped the atom on up to ten spots of each face (or of one, where they're alike) and put it at 16 random places in the sheet, all within 3.5 Å of the defect's middle, and relaxed 3 ways through, of which 1 had its minima relaxed in DFT. The minima and tops given here were then relaxed in r²SCAN+rVV10, with every atom free and the cell fixed, the tops by a climbing elastic band. The atom was also dropped into the widest channel in r²SCAN+rVV10 itself. The path is the lowest over all those hops, which may be joined through copies by symmetry. Hops that looked far lower than the highest weren't climbed. No path was tried on which the atom stays behind in place of one of the sheet's, so a lower route may exist.", "lab_check": "The barriers are unchecked, as we found no measured one for a metal's passage through a known opening. Against related measurements, mostly on supported sheets or bulk crystals, r²SCAN+rVV10 missed two of our marks. Taking a top under the free atom's energy plus 0.3 eV as passable, it gave 4 of 5 reported outcomes (3 of them inferred with DFT's help), but not the only one that was blocked, Au at bilayer silica. For K on graphene it gave a binding 46% (0.46 eV) stronger, and a height just over 7% lower, than those on graphite, against marks of 25% and 7%. It met our marks on 6 bond lengths in graphene's holes (1.2% off on average; 4 are EXAFS fits of N-doped carbon powders) and on adatoms' sites and magnetism (5 of 6 right, but not Co's site).", "known_errors": "The search can miss a lower path or minimum. A second one, with other random starts and twice the effort, moved 5 of 58 random cases' barriers by over 0.1 eV: one down by 0.4 eV (53%), and four up by 8 to 14%. Another learned potential led DFT to a barrier over 0.1 eV lower in 2 of 27 (by 4 to 5%), and to such a deeper minimum in 1 of 28 (by 7% of its binding). Cells about twice as large moved 10 barriers by 0.05 eV on average (1.5% of their mean, but 45% of the smallest), and their binding energies by up to 7%, though the cases that depend most on the k-mesh weren't among them. In 4 cases VASP, on the same structures, differed by up to 0.02 eV in the barrier (at most 8%) and up to 0.13 eV in the binding energy (29% of that one).", "definitions": "A minimum counts if the guest has pulled none of the sheet's atoms from its place and lies within 4.3 Å of the defect's axis, or else only where no other was found. A landing is the lowest such one that an atom dropped from that side relaxed into, which can lie within the sheet, or at which the proposed paths stopped at over 2.1 Å from the middle on that side, if the way from there has the same top. A barrier is the path's top over that landing, so it leaves out the energy to get away again afterwards. The binding energy is the free atom's and the empty sheet's, less that of the deepest minimum that counts, which needn't lie on the path. A height is over the sheet's middle plane, as that lies about the atom. The solid metal is fcc Pd.", "empty_sheet": {"cell": "Hf16Se30", "unstrained_lattice_constant_A": 3.755, "faces_are_alike": true, "widest_straight_channel_radius_to_the_nuclei_A": 2.28, "cell_moment_muB": {"r²SCAN+rVV10": 2.0, "HSE06+rVV10": 2.0, "rev-vdW-DF2": 2.0, "RPBE": 2.0}, "about_the_moments": "On the finer k-mesh r²SCAN+rVV10 gives the cell 1.78 μB, so these moments, and the splitting of any levels, come partly from the coarser one.", "highest_filled_and_lowest_empty_level_from_the_upper_vacuum_eV": {"r²SCAN+rVV10": [-4.89, -4.8], "HSE06+rVV10": [-4.94, -4.68]}, "about": "This is the lowest form that was found from starts near the plain cut. One whose atoms have hopped to other sites could be lower.", "largest_move_as_the_opening_relaxed_A": 0.4}, "free_atom_moment_muB": {"r²SCAN+rVV10": 0.0, "HSE06+rVV10": 0.0, "rev-vdW-DF2": 0.0, "RPBE": 0.0}, "outcome": "In r²SCAN+rVV10 the opening holds the atom 1.9 eV more tightly than the perfect sheet does, so getting away costs more than passing.", "energies": {"barrier_from_above_eV": {"r²SCAN+rVV10": 0.96, "HSE06+rVV10": 0.97, "rev-vdW-DF2": 0.9, "RPBE": 1.09}, "binding_energy_eV": {"r²SCAN+rVV10": 5.53, "HSE06+rVV10": 4.95, "rev-vdW-DF2": 5.1, "RPBE": 4.18}, "top_over_the_free_atom_eV": {"r²SCAN+rVV10": -4.57, "HSE06+rVV10": -3.98, "rev-vdW-DF2": -4.2, "RPBE": -3.09}, "deepest_minimum_over_the_solid_metal_eV": {"r²SCAN+rVV10": -1.09}, "top_over_the_solid_metal_eV": {"r²SCAN+rVV10": -0.13}, "deepest_minimum_over_an_adatom_on_the_perfect_sheet_eV": {"r²SCAN+rVV10": -1.92, "HSE06+rVV10": -1.7, "rev-vdW-DF2": -1.73, "RPBE": -1.71}, "top_over_an_adatom_on_the_perfect_sheet_eV": {"r²SCAN+rVV10": -0.96, "HSE06+rVV10": -0.73, "rev-vdW-DF2": -0.84, "RPBE": -0.62}}, "rates": {"about": "log₁₀ of the passages a second of an atom at the upper landing, by Arrhenius's law with an assumed, and not calculated, attempt frequency of 10¹³ per second. It leaves out getting away on the far side, and the atom's leaving by easier ways.", "at_100_C": {"r²SCAN+rVV10": 0.0, "HSE06+rVV10": -0.1, "rev-vdW-DF2": 0.8, "RPBE": -1.7, "spread_in_decades": 2.6}, "at_400_C": {"r²SCAN+rVV10": 5.8, "HSE06+rVV10": 5.7, "rev-vdW-DF2": 6.3, "RPBE": 4.8, "spread_in_decades": 1.4}}, "landing_from_above": {"height_A": 1.47, "nearest_neighbours_A": {"Hf": [2.64, 2.64, 2.69]}, "guest_hirshfeld_moment_muB": 0.0, "guest_bader_charge_e": -0.9, "largest_move_of_a_sheet_atom_A": 0.37, "cell_moment_muB": {"r²SCAN+rVV10": 0.0, "HSE06+rVV10": 0.0, "rev-vdW-DF2": 0.0, "RPBE": 0.0}, "highest_filled_and_lowest_empty_level_from_the_upper_vacuum_eV": {"r²SCAN+rVV10": [-4.86, -4.74], "HSE06+rVV10": [-4.91, -4.62]}}, "top_of_the_path": {"height_A": -0.23, "nearest_neighbours_A": {"Hf": [2.53, 2.53, 2.63]}, "guest_hirshfeld_moment_muB": 0.01, "guest_bader_charge_e": -0.89, "largest_move_of_a_sheet_atom_A": 0.16, "cell_moment_muB": {"r²SCAN+rVV10": 0.0, "HSE06+rVV10": 0.0, "rev-vdW-DF2": 0.0, "RPBE": 0.0}, "highest_filled_and_lowest_empty_level_from_the_upper_vacuum_eV": {"r²SCAN+rVV10": [-4.99, -4.87], "HSE06+rVV10": [-5.04, -4.75]}, "energy_of_bending_the_sheet_alone_eV": 0.32}, "path": {"about": "From above to below, in r²SCAN+rVV10, without the finer mesh. Energies count from the landing from above, and the images' include the smearing's entropy.", "steps": [{"minimum_eV": 0.0, "height_A": 1.47, "nearest_neighbours_A": {"Hf": [2.64, 2.64, 2.69]}}, {"hop": "climbed", "images_height_A": [1.47, 1.31, 1.11, 1.01, 0.52, -0.23, -1.04, -1.47], "images_eV": [0.0, 0.12, 0.37, 0.34, 0.65, 1.09, 0.4, 0.0], "images_cell_moment_muB": [0, 0, 0, 0, 0, 0, 0, 0]}, {"minimum_eV": 0.0, "height_A": -1.47, "nearest_neighbours_A": {"Hf": [2.64, 2.64, 2.69]}}], "crosses_this_far_from_the_axis_A": 1.0}, "structures": {"about": "Cartesian positions in Å, from r²SCAN+rVV10, of the guest and of 24 of the sheet's atoms about its way.", "cell": [[15.019, 0.0, 0.0], [-7.51, 13.007, 0.0], [0.0, 0.0, 17.0]], "empty": ["Hf -1.10 1.91 0.00", "Hf -2.87 4.96 0.00", "Se -0.92 3.84 1.60", "Se -2.86 2.72 -1.60", "Hf 2.87 -4.96 0.00", "Hf 1.10 -1.91 0.00", "Se 2.86 -2.72 1.60", "Se 0.92 -3.84 -1.60", "Hf 3.10 1.79 -0.24", "Se 4.64 0.57 1.47", "Se 2.68 -0.51 -1.49", "Hf 0.95 4.90 -0.06", "Se 2.81 3.73 1.47", "Se 0.90 2.58 -1.49", "Hf 4.72 -1.63 -0.06", "Se -4.85 -2.80 1.69", "Hf -4.72 1.63 0.06", "Se -2.68 0.51 1.49", "Se -4.64 -0.57 -1.47", "Hf -0.95 -4.90 0.06", "Se 0.95 -5.95 1.60", "Hf -3.10 -1.79 0.24", "Se -0.90 -2.58 1.49", "Se -2.81 -3.73 -1.48"], "landing_from_above": ["Pd 0.90 0.52 1.45", "Hf -0.89 1.90 0.09", "Hf -2.86 4.93 -0.04", "Se -0.92 3.89 1.61", "Se -2.79 2.69 -1.52", "Hf 2.84 -4.95 -0.04", "Hf 1.20 -1.73 0.09", "Se 2.91 -2.74 1.61", "Se 0.93 -3.76 -1.52", "Hf 2.79 1.61 -0.12", "Se 4.62 0.52 1.50", "Se 2.79 -0.58 -1.63", "Hf 0.98 4.94 -0.09", "Se 2.76 3.74 1.50", "Se 0.90 2.71 -1.63", "Hf 4.77 -1.62 -0.09", "Se -4.87 -2.81 1.74", "Hf -4.70 1.63 0.05", "Se -2.65 0.51 1.47", "Se -4.62 -0.57 -1.46", "Hf -0.94 -4.88 0.05", "Se 0.95 -5.95 1.58", "Hf -3.12 -1.80 0.28", "Se -0.89 -2.55 1.47", "Se -2.80 -3.72 -1.46"], "top_of_the_path": ["Pd -0.83 -0.48 -0.23", "Hf -1.13 2.03 -0.10", "Hf -2.88 4.98 0.03", "Se -0.92 3.89 1.62", "Se -2.96 2.80 -1.63", "Hf 2.87 -4.98 0.03", "Hf 1.19 -1.99 -0.10", "Se 2.91 -2.74 1.62", "Se 0.94 -3.97 -1.63", "Hf 3.05 1.76 -0.30", "Se 4.59 0.58 1.46", "Se 2.77 -0.54 -1.55", "Hf 0.96 4.92 -0.05", "Se 2.80 3.69 1.46", "Se 0.92 2.66 -1.55", "Hf 4.74 -1.63 -0.05", "Se -4.85 -2.80 1.74", "Hf -4.73 1.62 0.03", "Se -2.78 0.62 1.52", "Se -4.63 -0.58 -1.46", "Hf -0.96 -4.90 0.04", "Se 0.95 -5.96 1.59", "Hf -3.06 -1.77 0.29", "Se -0.85 -2.72 1.52", "Se -2.82 -3.72 -1.46"]}, "run_times": ["relaxation with r²SCAN+rVV10 in our DFT code (3 atoms): 8 s on 8 vCPUs (AMD EPYC).", "starting structures, relaxed by the learned potential PET-MAD-S 1.6 (46 atoms): 51 s on 4 vCPUs (AMD EPYC).", "r²SCAN+rVV10 relaxations in our DFT code, with searches for lower electronic states, 21 runs (46 to 47 atoms): 120 to 891 s each on 16 vCPUs (AMD EPYC, Intel Xeon).", "a search for resting places and paths, by the learned potential PET-MAD-S 1.6 (47 atoms): 126 s on 8 vCPUs (Intel Xeon).", "r²SCAN+rVV10 climbing elastic band in our DFT code, with a search for lower electronic states at its top (47 atoms): 1,997 s on 16 vCPUs (Intel Xeon).", "single points in our DFT code, with searches for lower electronic states, by r²SCAN+rVV10, rev-vdW-DF2, RPBE, 4 runs (1 to 47 atoms): 143 to 1,243 s each on 16 vCPUs (AMD EPYC, Intel Xeon).", "HSE06+rVV10 single point in our DFT code, started from r²SCAN+rVV10's, with searches for lower electronic states, 4 runs (1 to 47 atoms): 25 to 54 s each on one H200.", "single points in our DFT code, with searches for lower electronic states, by r²SCAN+rVV10 (46 atoms): 202 s on 16 vCPUs (AMD EPYC).", "r²SCAN+rVV10 relaxation of the solid metal in our DFT code (1 atoms): 8 s on 8 vCPUs (AMD EPYC)."]}